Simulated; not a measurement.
{"formula": "Si2Te3S", "space_group": "Cm", "property": "relaxed structure and formation energy", "method": {"name": "r²SCAN+rVV10", "program": "dft", "known_error": "On crystals of molecules or chains in our tests, it missed measured formation enthalpies by 0.07 eV per atom and volumes by 3% on average. Its competing phases and elements may have used one too. Put on one zero, their energies agreed within 0.13 meV per atom in nine of ten, but about one magnetic run in fifty ended in another state."}, "notes": ["The values with spin–orbit coupling rest on a further run, with no atom moved. All the others leave it out.", "The hull is built from a list of measured and predicted phases of these elements, in the same method. Most of those were relaxed by a learned potential and then loosely by DFT, which in a few left the potential's cell as it was.", "A label such as Te1 counts that element's sites, in the structure's order.", "The formation energy is relative to diamond Si, trigonal Te and orthorhombic S₈.", "Our list of phases has no other structure of this formula, so none was compared.", "Without spin–orbit coupling, a narrow gap in r²SCAN+rVV10 of a compound of Sb, Te, Hg or Tl can be too wide as well as too narrow."], "caution": "Some of these results are doubtful; see the notes after them.", "structure": {"cell": {"a": 11.691, "b": 6.172, "c": 6.511, "beta": 122.79}, "sites": [["Si", "4b", 0, 0.2403, 0], ["Te", "2a", 0.1334, 0, 0.366], ["Te", "2a", 0.3617, 0, 0.0793], ["Te", "2a", 0.6264, 0, 0.8926], ["S", "2a", 0.894, 0, 0.717]], "relaxed_in": "r²SCAN+rVV10", "before_relaxation": {"source": "a calculated one from the Open Quantum Materials Database", "space_group": "Cm", "cell": {"a": 12.516, "b": 6.221, "c": 6.475, "beta": 119.84}, "sites": [["Si", "4b", 0, 0.2408, 0], ["Te", "2a", 0.1271, 0, 0.3551], ["Te", "2a", 0.3671, 0, 0.0772], ["Te", "2a", 0.6183, 0, 0.8843], ["S", "2a", 0.9006, 0, 0.7274]]}}, "values": {"formation_energy_eV_per_atom": -0.198, "energy_above_hull_meV_per_atom": 52, "cohesive_energy_eV_per_atom": 3.57, "band_gap_eV": 0.87, "gap_is_direct": false, "least_direct_gap_eV": 0.97, "density_g_per_cm3": 3.96, "volume_Å3_per_atom": 32.91, "magnetic_order": "none", "formation_energy_with_spin_orbit_eV_per_atom": -0.192, "band_gap_with_spin_orbit_eV": 0.88, "least_direct_gap_with_spin_orbit_eV": 0.99, "dimensions_of_bonding": 1, "is_polar": true, "nearest_neighbours_Å": {"Si–S": 2.16, "Si–Te": 2.51}, "neighbours": {"Si": "1 S at 2.16 Å and 3 Te (1 at 2.51 and 2 at 2.52 Å) [SiSTe₃ tetrahedron, angles 100 to 119°]", "Te1": "2 Si at 2.51 Å (73° apart)", "Te2": "2 Si at 2.52 Å (79° apart)", "Te3": "2 Si at 2.52 Å (79° apart)", "S": "2 Si at 2.16 Å (87° apart)"}, "shortest_distances_of_other_pairs_Å": {"Si–Si": 2.97}, "lowest_mixture_of_other_formulas": [{"formula": "SiTe2", "space_group": "P2_1/c", "share_of_atoms": 0.75, "formation_energy_eV_per_atom": -0.082, "structure_is_by_analogy": true}, {"formula": "SiS2", "space_group": "P2_1/c", "share_of_atoms": 0.25, "formation_energy_eV_per_atom": -0.753, "structure_is_from": "the Materials Project"}], "energy_above_that_mixture_meV_per_atom": 52}, "notes_on_the_results": {"notes": ["DFT reaches this structure both by itself and after a learned potential has taken the relaxation's first steps. No distortion of lower symmetry was looked for, except any that an order of spins or orbitals brings, so the crystal may be unstable against one.", "In a separate calculation of its elastic constants at 0 K, a strain lowered the structure's energy, so it came out mechanically unstable. These values are for it undistorted.", "The strongest bonds, judged by their lengths, form chains, and the shortest contact between those is Te–Te at 3.87 Å.", "The SiS₂ in the mixture lies 7 meV per atom below a measured form, which is in space group Ibam (COD 1010272).", "No moments survive from a start with parallel spins.", "The band gap is indirect, from a point near k = (0.73, 0, −0.65) to the zone-boundary point k = (1, 0, 0). The least direct gap lies at the zone-boundary point k = (1, 0, 0). Here k is in the reciprocal axes of the conventional cell."]}, "run_times": {"relaxation_and_ground_state": ["The learned potential PET-MAD, first guess at the structure, which DFT may not use (6 atoms): 14 s on 4 vCPUs (AMD EPYC).", "r²SCAN+rVV10 single point, 3 runs (6 atoms): from 8 s (4×4×4 k-mesh) to 12 s (48 k-points, spin-polarised) on 4 vCPUs (AMD EPYC), summing to 32 s.", "r²SCAN+rVV10 relaxation, 4 runs (6 atoms): from 10 s (48 k-points, 4 steps) to 24 s (48 k-points, 9 steps) on 4 vCPUs (AMD EPYC), summing to 61 s.", "r²SCAN+rVV10 relaxation, 2 runs (6 atoms): 9 s (120 k-points, 7 steps) and 9 s (200 k-points, 2 steps) on 16 vCPUs (AMD EPYC).", "r²SCAN+rVV10 single point with band energies (6 atoms, 120 k-points, bands at 199 k-points): 13 s on 16 vCPUs (AMD EPYC).", "r²SCAN+rVV10 single point with band energies, 2 runs (6 atoms, 120 k-points): 14 s (bands at 10 k-points) and 15 s (bands at 26 k-points) on 4 vCPUs (AMD EPYC).", "r²SCAN+rVV10+SOC single point with band energies (6 atoms, 4×4×4 k-mesh, bands at 12 k-points): 8 s on 16 vCPUs (AMD EPYC).", "Together these used 19 vCPU-minutes."]}}